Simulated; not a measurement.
{"formula": "AcGaZrO5", "space_group": "C2/c", "property": "spin–orbit splittings at the band edges", "method": {"name": "r²SCAN with spin–orbit coupling", "program": "dft", "known_error": "In our tests on 11 semiconductors with no atom heavier than tellurium, r²SCAN's split-off energies were typically 5% under the measured ones (in Carrier and Wei, arXiv:cond-mat/0403409), while its gaps are usually too narrow, and its spin splittings have had only one test against measurement (Sakano et al., arXiv:1205.3005)."}, "notes": ["The bands, and so the gap, were made self-consistent with spin–orbit coupling, with no atom moved.", "The crystal has an inversion, which with time reversal keeps every level twofold, so no band's spins are split.", "The remaining notes are on the crystal's structure and ground state.", "The gap in r²SCAN is typically 20 to 30% too narrow, by our tests."], "structure": {"cell": {"a": 6.951, "b": 9.544, "c": 7.52, "beta": 111.51}, "sites": [["Ga", "4e", 0, 0.3174, 0.25], ["Ac", "4e", 0, 0.6657, 0.25], ["Zr", "4a", 0, 0, 0], ["O", "4e", 0, 0.9215, 0.25], ["O", "8f", 0.1053, 0.2056, 0.1065], ["O", "8f", 0.1848, 0.4395, 0.4214]], "relaxed_in": "r²SCAN", "starting_structure": "a calculated one from the Alexandria database"}, "values": {"r²SCAN_gap_without_the_coupling_eV": 4.58, "r²SCAN_gap_with_the_coupling_eV": 4.57, "valence_top_at": "Γ", "conduction_bottom_at": "Γ", "valence_spin_splitting_meV": 0, "valence_spin_splitting_coefficient_α_eV_Å": 0, "conduction_spin_splitting_meV": 0, "conduction_spin_splitting_coefficient_α_eV_Å": 0}, "ground_state": {"method": "r²SCAN", "program": "dft", "energy_above_hull_meV_per_atom": 20, "magnetic_order": "none"}, "notes_on_the_results": {"notes": ["Without the coupling, neither edge is a threefold level that lies clear of the other bands, so no split-off energy is given."]}, "run_times": {"this_property": ["r²SCAN+SOC single point with band energies (16 atoms, 45 k-points, with a search for the band edges over many further k-points): 4.0 min on 16 vCPUs (Intel Xeon)."]}}